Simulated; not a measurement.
{"formula": "TbFe(CN)6·4H2O", "space_group": "Cmcm", "property": "lattice thermal conductivity", "of": {"temperature_K": 600}, "method": {"name": "the phonons' Boltzmann equation with three-phonon, four-phonon and isotope scattering but none by spins, and wave-like tunnelling between branches, on forces from r²SCAN+rVV10", "program": "Our DFT code, phono3py 4.13 and FourPhonon 1.3, with our own scripts for the force constants", "known_error": "In our tests near 300 K, some in PBEsol, crystals that were too anharmonic for this method or had imaginary modes came out at 0.3 to 4 times the measured value."}, "notes": ["The crystal is taken as perfectly ordered, and any mixing of its elements on one kind of site, as in a solid solution, would usually lower the conductivity, and greatly if their masses differ widely.", "The forces are those of the antiferromagnetic state that was calculated, at 0 K. Heat that the spins carry is left out, and so is their scattering of phonons. That scattering would lower the lattice's part, above all where the spins are disordered. In our test at 300 K, MnF₂, MnO and MnTe, and NiO and Fe₂O₃ with a U, came out at 0.7 to 1.4 times their measured conductivities, but Cr₂O₃ at 3.4 times.", "An element's sites are numbered in the order in which the structure lists them.", "Wavevectors q are in the reciprocal axes of the conventional cell.", "Our tests of these vibrations against measurement had no crystal with a partly filled 4f shell in the core.", "The remaining notes are on the crystal's structure and ground state.", "Tb is calculated as trivalent, with its 4f electrons held in the core, so their moment and levels are left out. Its PAW file is pslibrary's, regenerated with an added f projector that was set by agreement with VASP.", "Tb's filled 4f level can really lie above the anions' bands, and narrow the gap greatly.", "Without a U, the gap in r²SCAN+rVV10 of a compound with moments on an open d shell can be several times too narrow.", "r²SCAN+rVV10 can choose the wrong magnetic order, or give one to a crystal that really has none."], "caution": "Some of these results are doubtful; see the notes after them.", "values": {"conductivity_W_per_m_K": null}, "structure": {"cell": {"a": 7.35, "b": 12.605, "c": 13.34}, "sites": [["Tb", "4c", 0, 0.3208, 0.25], ["Fe", "4a", 0, 0, 0], ["C", "8f", 0, 0.1387, 0.0544], ["C", "16h", 0.186, 0.0461, 0.589], ["O", "8f", 0, 0.3466, 0.6028], ["O", "8g", 0.2466, 0.7094, 0.25], ["N", "8f", 0, 0.2233, 0.0893], ["N", "16h", 0.1988, 0.4244, 0.1415], ["H", "8f", 0, 0.3158, 0.5358], ["H", "8f", 0, 0.4228, 0.5943], ["H", "16h", 0.1731, 0.3079, 0.691]], "relaxed_in": "r²SCAN+rVV10", "starting_structure": "a calculated one from the Open Quantum Materials Database"}, "ground_state": {"method": "r²SCAN+rVV10", "program": "our DFT code", "energy_above_hull_meV_per_atom": 261, "magnetic_order_without_4f_moments": "antiferromagnetic", "kind_of_order_is_decided_in_this_method": false}, "notes_on_the_results": {"notes": ["The conductivity isn't settled, since at 600 K the calculated widths of its phonons are on average 90.3% of their frequencies, counting none as over 100%, and we trust this perturbation theory only up to 8%. Without four-phonon scattering, whose calculated rates are unsure once they are so high, the mean width would be 12.6%. The fitted force constants give no imaginary phonon.", "The solution itself came to 1.88 W/(m K), as a mean over directions. That and the figures below may be far off, and count as no values. In our tests, crystals that were too anharmonic mostly came out at 0.4 to 0.9 times their measured conductivities, but CuI at 4 times. The force constants were fitted to the forces in 36 randomly displaced supercells, with Born charges found by perturbation theory in our DFT code with PBEsol+U, on the crystal as relaxed in that, with a U of 3.5 eV on Fe.", "By direction, the solution came to 1.10 W/(m K) along a, 2.16 along b and 2.37 along c.", "The heat capacity is 2.60 MJ/(m³ K). In displacements as large as classical thermal motion's, the cubic forces are 25% of the harmonic ones. The strongest bonds set that figure, which says little of a loosely held atom. Over all the modes, most of which carry little heat, the phonons' widths are on average 90.3% of their frequencies, and would be 12.6% without four-phonon scattering. Four-phonon collisions make 82% of the scattering of those that carry the heat.", "Half of the heat is carried by phonons below 48 cm⁻¹, and nine tenths below 234, in a spectrum that reaches 3748 and whose widest gap runs from 2216 to 3438. Half is carried by free paths of over 0.11 nm, in modes that hold 0.42% of the heat capacity. Half is carried by phonons that are faster than 1.8 km/s, and half by those that live longer than 0.06 ps. These medians follow whichever modes still carry the heat, so more scattering can raise them. Those figures are of the mean over directions. In the worst one, half of the heat is carried by modes that hold 1.2% of the heat capacity, and the carriers' velocities have a median component that way of 1.1 km/s, and their lifetimes a median of 0.03 ps. In the best, those are 0.53%, 1.3 km/s and 0.05 ps.", "By frequency, in steps of 50 cm⁻¹ from zero, the shares of the heat are 50, 16, 6, 13, 8, 1, 0, 0 and 1%, with 5% above 450. By branch, counted from the lowest at each wavevector, the first 6 carry 29, 13, 8, 2, 1 and 5%, and the other 150 together 42%.", "These are the 8 modes with the largest shares of the heat on this mesh of 90 wavevectors, each with its number of equivalent wavevectors, its frequency, speed and lifetime, and their joint share: branch 1 at q = (0, 1/3, 0), ×2, 23 cm⁻¹, 2.5 km/s, 0.63 ps, 13.7%; branch 1 at q = (0, 1/3, 1/3), ×4, 22 cm⁻¹, 1.8 km/s, 0.56 ps, 10.8%; branch 2 at q = (0, 1/3, 0), ×2, 27 cm⁻¹, 2.5 km/s, 0.33 ps, 7.0%; branch 3 at q = (1/5, 0, 0), ×2, 40 cm⁻¹, 3.3 km/s, 0.09 ps, 3.7%; branch 6 at q = (0, 1/3, 0), ×2, 56 cm⁻¹, 2.5 km/s, 0.22 ps, 2.9%; branch 2 at q = (0, 1/3, 1/3), ×4, 30 cm⁻¹, 2.4 km/s, 0.06 ps, 2.0%; branch 3 at q = (0, 0, 1/3), ×2, 33 cm⁻¹, 2.5 km/s, 0.08 ps, 1.7%; branch 10 at q = (0, 0, 1/3), ×2, 74 cm⁻¹, 2.9 km/s, 0.09 ps, 1.6%. The modes nearest Γ also stand for the longer waves that the mesh misses, so their shares, and those of the lowest frequencies, depend on the mesh. The four-phonon rates are sampled at random, so the lifetime and share of a mode that is scattered mostly that way can be far off.", "It would be 8% higher without four-phonon scattering, the same with one isotope of each element, and the same by relaxation times, which treat every collision as resisting the flow. Tunnelling between modes gives 100% of it, or 1.9 W/(m K), which is left out of the shares of the heat above. In grains of 100 nm, whose walls scatter every phonon, it is 1.88 W/(m K), or 100% as much. That includes 1.9 W/(m K) of tunnelling, which was calculated again with the walls' scattering added to the modes' widths. Of the heat in those grains, tunnelling aside, half is carried below 49 cm⁻¹ and nine tenths below 234, and the lowest three branches carry 50%. With tunnelling, the conductivity within such a grain is 1.10 W/(m K) along a, 2.16 along b and 2.37 along c. Tunnelling isn't calculated again for the mean values without four-phonon scattering and with one isotope of each element, but is held at 1.9 W/(m K).", "By the fitted force constants, the lowest optical mode at Γ is 43 cm⁻¹, with 40% of its kinetic energy on N (25% on N2 and 15% on N1), 31% on O (26% on O2), 14% on Tb and 12% on C; and the lowest mode of the waves that double the cell, at q = (0, 0, 1/2), is 28 cm⁻¹, moving the atoms mostly along a, with 28% of its kinetic energy on Tb, 27% on N (17% on N2), 19% on O (12% on O2) and 15% on C. Under 40 cm⁻¹ the fit can be off by tens of cm⁻¹, and can hide a weak instability. A mode can be low because its atoms are heavy, so these shares needn't show which atom is held most loosely.", "At 600 K its phonons are strongly damped. Heat then also shifts their frequencies, which is left out, and can change the value by a third or more. The widths and the four-phonon share may be too high, and the conductivity too low, since the crystal has stiff bonds, with phonons up to 3748 cm⁻¹, and where such bonds swing, as in a molecular ion, this method can overstate four-phonon scattering. The 4f levels of Tb, which scatter phonons and hold heat in a real crystal, are left out. Hydrogen's zero-point motion is large, and its effect on the force constants is left out. In our test, r²SCAN gave LiH 1.5 times its measured conductivity, and NaH 3 times a pressed pellet's.", "In its harmonic spectrum, by frozen waves, a mode at Γ or on the zone's boundary is too soft, beside the calculation's noise, to be sure of its frequency or that it's real.", "The remaining notes are on the crystal's structure and ground state.", "The magnetic order is undecided, since the lowest states are too close to rank with confidence.", "The gap depends on the order: in r²SCAN+rVV10 and on the same k-points, another state, with a net moment of 1.0 μB per formula unit, has a gap that is 0.12 eV narrower."]}, "run_times": {"this_property": ["Drawing of randomly displaced supercells: 5 s on 4 vCPUs (AMD EPYC).", "Our DFT code, r²SCAN+rVV10 single point, 40 runs (spin-polarised): from 66 s (156 atoms, 6 k-points) to 23 min (260 atoms, 2×2×2 k-mesh) on 16 vCPUs, summing to 3.2 h.", "Our DFT code, PBEsol+U single point, 2 runs (52 atoms, 18 k-points, spin-polarised): 21 to 41 s each on 16 vCPUs.", "Our DFT code, PBEsol+U search for the lowest filling of the orbitals (52 atoms, 4 k-points, spin-polarised, light settings): 2.9 min on 4 vCPUs (Intel Xeon).", "Our DFT code, PBEsol+U relaxation, 2 runs (52 atoms, spin-polarised): 3.2 min (75 k-points, 2 steps) and 7.3 min (18 k-points, 12 steps) on 16 vCPUs (Intel Xeon).", "Our DFT code, PBEsol+U single point with band energies, 2 runs (52 atoms, 75 k-points, spin-polarised): 1.8 min (bands at 26 k-points) and 2.0 min (bands at 59 k-points) on 16 vCPUs (Intel Xeon).", "Our DFT code, PBEsol+U DFPT permittivity and Born charges with their ground state (52 atoms, 32 k-points, 32-point k-mesh for the field's response in a reduced basis, spin-polarised): 9.1 min on 16 vCPUs (Intel Xeon).", "phono3py and FourPhonon, phonon Boltzmann transport with three-phonon scattering and randomly sampled four-phonon processes, after a fit of force constants to given forces (52 atoms, 90 three-phonon q-points): 15 min on 16 vCPUs (Intel Xeon).", "Together these used 61 vCPU-hours."]}}